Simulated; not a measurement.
{"formula": "Sr2Pt4Ge3P", "space_group": "P-4m2", "property": "orbital make-up of the electronic states", "method": {"name": "r²SCAN, with Löwdin's projections of the states", "program": "our DFT code", "known_error": "In our tests on 61 crystals, our DFT code and VASP agreed within 0.05 eV on a centre and 1 point on a share nine times in ten, but another choice of orbitals often changes a share by 10 to 60% of itself, and typically moves a centre by 0.1 eV, or by 0.3 for an early metal's d and 0.7 for a metal's p."}, "notes": ["Our DFT code projects the states on free atoms' orbitals, made orthogonal by Löwdin's method, and our own script averages over energy, so counts and shares are approximate.", "A shell's centre is the mean energy of the middle 80% of its filled states, over all its element's atoms, and its marks are the means around their 10% and 90% points. Its count includes its share of the bonds, so a formally empty shell has one too.", "Energies are from the Fermi level, and states are counted down to −12 eV, or −17 for Ge 4s, Ge 4p and P 3p. A shell may have gaps between its marks, so its centre is a mean and needn't be a level. Weight in a distant band can pull a mark far out, and the centre too.", "Densities of states are of both spins, and are converged to about 5%, except beside narrow peaks and in dips. Those at the Fermi level are averaged over about 0.1 eV, so beside a steep edge they take in its tail.", "The rest of the states lies in shells that aren't named, such as most elements' outer s, or in no orbital, as between the atoms. Most metals' empty p shells aren't projected on, so their neighbours' counts and shares take in part of that weight.", "The empty d shell of Sr is projected on for the shares, and not for the counts.", "The d shell of Sr is wide enough to take in part of the neighbours' states, so its weight at the Fermi level can be too high.", "These states are calculated without spin–orbit coupling, which would split Pt 5d."], "structure": {"cell": {"a": 4.445, "c": 9.824}, "sites": [["Sr", "2g", 0, 0.5, 0.258], ["Pt", "1a", 0, 0, 0], ["Pt", "1b", 0.5, 0.5, 0], ["Pt", "2g", 0, 0.5, 0.6134], ["Ge", "1c", 0.5, 0.5, 0.5], ["Ge", "2g", 0, 0.5, 0.8746], ["P", "1d", 0, 0, 0.5]], "relaxed_in": "r²SCAN", "starting_structure": "a calculated one from the Alexandria database"}, "values": {"filled_shells": {"Pt 5d": {"electrons_per_atom": 9.0, "centre_eV": -3.85, "lower_mark_eV": -5.8, "upper_mark_eV": -1.9}, "Ge 4s": {"electrons_per_atom": 1.6, "centre_eV": -9.07, "lower_mark_eV": -10.6, "upper_mark_eV": -2.2}, "Ge 4p": {"electrons_per_atom": 3.0, "centre_eV": -3.76, "lower_mark_eV": -6.3, "upper_mark_eV": -0.6}, "P 3p": {"electrons_per_atom": 3.8, "centre_eV": -4.3, "lower_mark_eV": -7.1, "upper_mark_eV": -1.0}}, "states_at_the_fermi_level_per_eV_per_atom": 0.44, "mean_states_per_eV_per_atom_in_ranges_from_the_fermi_level": {"−1.5 to 0 eV": 0.44, "−0.3 to 0 eV": 0.42, "0 to 0.3 eV": 0.39, "0 to 1.5 eV": 0.37}, "shares_at_the_fermi_level_percent": {"Ge 4p": 33, "Pt 5d": 31, "Sr 4d": 17, "P 3p": 6, "Ge 4s": 4, "the rest": 9}, "states_at_the_fermi_level_per_eV_per_atom_of_its_element": {"Sr 4d": 0.36, "Pt 5d": 0.35, "Ge 4s": 0.064, "Ge 4p": 0.49, "P 3p": 0.25}}, "ground_state": {"method": "r²SCAN", "program": "our DFT code", "energy_above_hull_meV_per_atom": 45, "magnetic_order": "none"}, "notes_on_the_results": {"notes": ["Within 1.5 eV of the Fermi level the density of states, per eV and atom and averaged over about 0.1 eV, is highest (0.57) at −0.70 eV. Within 1.5 eV of the Fermi level it is lowest (0.24) at +1.30 eV."]}, "run_times": {"this_property": ["Our DFT code, r²SCAN single point with density of states, 2 runs (10 atoms, 256 k-points, 1,575-point k-mesh for the density of states): 25 to 32 s each on 16 vCPUs (AMD EPYC).", "Of these, the runs added for the analysis of the shells (methods run: r²SCAN) used 8.5 vCPU-minutes.", "Of these, the runs added for the analysis of the Fermi level (methods run: r²SCAN) used 6.7 vCPU-minutes.", "A calculation may also rest on runs that weren't added for it."]}}